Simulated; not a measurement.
{"formula": "TlRuO3", "space_group": "R-3", "property": "electric field gradients and quadrupole couplings", "method": {"name": "r²SCAN+rVV10", "program": "dft", "known_error": "In our tests on 74 crystals, none a known magnet or with a U, 83 quadrupole couplings lay typically 10% from the measured ones, but small ones can be far off, and in four salts with nearly degenerate d orbitals Fe's Mössbauer splittings were mostly 1.6 to 3 times too large."}, "notes": ["The gradients are for atoms at rest. Vzz is the tensor's principal value of largest size. A coupling is the size of eQVzz/h, for the isotope's tabulated quadrupole moment Q (Stone, IAEA, INDC(NDS)-0833, 2021).", "Spin–orbit coupling is left out, which can move the gradients at and beside Tl. In our tests it moved some heavy elements' by next to nothing, and Bi's in Bi₂Se₃ by over half.", "We haven't compared a gradient at Tl with measurement, so the known error doesn't cover it.", "The gradients are those of the magnetic state, whose order, uneven filling of the orbitals or slight distortion can give a site a gradient or an asymmetry that the structure's symmetry forbids. Where it makes a site's atoms differ, the largest is given. An NQR line leaves out the hyperfine field of that order, which would split it.", "The remaining notes are on the crystal's structure and ground state.", "Without a U, the gap in r²SCAN+rVV10 of a compound with moments on an open d shell can be several times too narrow.", "The magnetic orders were compared without spin–orbit coupling, which is strong on Ru, and can change which is lowest.", "r²SCAN+rVV10 can choose the wrong magnetic order, or give one to a crystal that really has none."], "caution": "The crystal's structure or ground state is in some doubt; see the notes after the results.", "structure": {"cell": {"a": 5.26, "c": 19.741}, "sites": [["Tl", "6c", 0, 0, 0.1251], ["Ru", "6c", 0, 0, 0.3335], ["O", "18f", 0.0002, 0.3848, 0.9466]], "relaxed_in": "r²SCAN+rVV10", "starting_structure": "a calculated one from the Alexandria database"}, "values": {"sites": {"Tl": {"Vzz_1e21_V_per_m2": -5.07, "asymmetry": 0.0}, "Ru": {"Vzz_1e21_V_per_m2": 5.83, "asymmetry": 0.0, "isotope": "101Ru", "quadrupole_coupling_size_MHz": 64.9, "highest_NQR_line_MHz": 19.5}, "O": {"Vzz_1e21_V_per_m2": -4.89, "asymmetry": 0.27, "Vzz_axis": "at 82° to its shortest bond (to Ru)", "isotope": "17O", "quadrupole_coupling_size_MHz": 3.03, "highest_NQR_line_MHz": 0.896}}}, "ground_state": {"method": "r²SCAN+rVV10", "program": "dft", "energy_above_hull_meV_per_atom": 27, "magnetic_order": "antiferromagnetic"}, "notes_on_the_results": {"notes": ["By Löwdin's projections, O's p orbital along the axis of Vzz holds 1.70 electrons, and the two across it 1.57 each on average. These counts move charge from anions to cations, so they compare only between sites with like neighbours, and to about 0.03 electron. In our tests an imbalance of under 0.2 electron followed the gradient poorly.", "The remaining notes are on the crystal's structure and ground state.", "Learned potentials relaxed some other structures of this formula and put them higher, and DFT didn't calculate them, so one may still be lower."]}, "run_times": {"this_property": ["r²SCAN+rVV10 single point with electric field gradients (10 atoms, 245 k-points, spin-polarised): 28 s on 16 vCPUs (AMD EPYC).", "r²SCAN+rVV10 single point (10 atoms, 245 k-points, spin-polarised): 28 s on 16 vCPUs (AMD EPYC).", "Together these used 15 vCPU-minutes."]}}